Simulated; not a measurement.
{"formula": "Cd2ZnTe2Se", "space_group": "Cmc2_1", "property": "surface energy and band edges", "of": {"face": "(3 1 0)", "termination": "CdTe, with CdZnTeSe at 0.24 Å beneath it as cut"}, "method": {"name": "r²SCAN+rVV10 on a slab, with HSE06 for the band edges that are marked so", "program": "dft", "known_error": "In our tests on ten faces, ionisation energies were on average 0.4 eV off in HSE06 and 0.8 in r²SCAN, and up to 1.1 and 1.7 too low (MgO), and seven faces' affinities 0.3 and 0.4 eV off on average, and up to 0.9 and 1.2; the surface energy is untested."}, "notes": ["The cut breaks 2.1 Cd–Se (2.65 Å), 2.1 Cd–Te (2.82 Å) and 2.1 Zn–Te (2.64 Å) bonds per nm², for the two new faces together.", "The slab is bare and stoichiometric. A learned potential (PET-OMat) chose its cut and starting positions, from which r²SCAN+rVV10 relaxed it, with its middle held. A reconstruction may have been missed.", "The remaining notes are on the crystal's structure and ground state.", "The gap in r²SCAN+rVV10 is typically 20 to 30% too narrow, by our tests.", "With spin–orbit coupling a gap in r²SCAN+rVV10 is usually too narrow, so it needn't be nearer the real one than the gap without."], "structure": {"cell": {"a": 13.283, "b": 7.594, "c": 7.158}, "sites": [["Cd", "8b", 0.1564, 0.1779, 0], ["Zn", "4a", 0, 0.3558, 0.4768], ["Te", "8b", 0.1562, 0.1794, 0.6063], ["Se", "4a", 0, 0.3562, 0.1321]], "relaxed_in": "r²SCAN+rVV10", "starting_structure": "a calculated one from the Alexandria database", "slab": {"atoms": 60, "thickness_A": 19.1, "surface_cell": {"a": 7.16, "b": 13.19, "gamma": 90.0}}}, "values": {"surface_energy_J_per_m2": 0.38, "ionisation_energy_eV": 5.62, "electron_affinity_eV": 4.3, "ionisation_energy_hse06_eV": 5.86, "electron_affinity_hse06_eV": 4.12, "gap_at_face_eV": 1.32, "tensile_surface_stress_averaged_over_directions_N_per_m": 0.2, "outer_atoms_move_out_from_slab_middle_A": {"Cd": -0.67, "Te": 0.26}}, "ground_state": {"method": "r²SCAN+rVV10", "program": "dft", "energy_above_hull_meV_per_atom": 30, "magnetic_order": "none"}, "notes_on_the_results": {"notes": ["The values leave out spin–orbit coupling, which takes the crystal's gap from 1.32 to 1.12 eV, and can move both band edges."]}, "run_times": {"this_property": ["The learned potential PET-OMat, first guess at the structure, which DFT may not use (12 atoms): 7 s on 4 vCPUs (AMD EPYC).", "The learned potential PET-OMat, screening and relaxations of candidate slabs, 3 runs (at most 128 atoms): from 55 s (1 face) to 5.1 min (12 faces) on 16 vCPUs (AMD EPYC), summing to 7.0 min.", "r²SCAN+rVV10 relaxation in a fixed cell, 2 runs (cell with vacuum): 53 s (24 atoms, 9 k-points, 5 steps) and 3.0 min (36 atoms, 6 k-points, 4 steps) on 4 vCPUs.", "r²SCAN+rVV10 single point, 5 runs: from 16 s (12 atoms, 42 k-points) to 62 s (36 atoms, 6 k-points, cell with vacuum) on 4 vCPUs, summing to 2.5 min.", "r²SCAN+rVV10 relaxation in a fixed cell, 4 runs (cell with vacuum): from 24 s (24 atoms, 9 k-points, 4 steps) to 1.7 min (60 atoms, 6 k-points, 6 steps) on 16 vCPUs (AMD EPYC), summing to 3.3 min.", "r²SCAN+rVV10 single point, 4 runs (cell with vacuum): from 14 s (24 atoms, 9 k-points) to 47 s (60 atoms, 6 k-points) on 16 vCPUs (AMD EPYC), summing to 1.7 min.", "r²SCAN+rVV10 single point, 3 runs (cell with vacuum): from 27 s (24 atoms, 4 k-points) to 36 s (36 atoms, 2 k-points) on 4 vCPUs (AMD EPYC), summing to 93 s.", "r²SCAN+rVV10 single point with band energies, 3 runs (cell with vacuum): from 50 s (36 atoms, 9 k-points, bands at 16 k-points) to 2.4 min (60 atoms, 6 k-points, bands at 14 k-points) on 16 vCPUs (AMD EPYC), summing to 4.0 min.", "r²SCAN+rVV10 single point with band energies, 2 runs (12 atoms, bands at 1 k-point): 13 s (3×3×3 k-mesh) and 17 s (48 k-points) on 4 vCPUs (AMD EPYC).", "HSE06 single point (12 atoms, 48 k-points): 49 s on 16 vCPUs (Intel Xeon 6975P-C).", "HSE06 single point, 3 runs (cell with vacuum): from 43 s (24 atoms, 4 k-points) to 52 s (36 atoms, 2 k-points) on 16 vCPUs (AMD EPYC), summing to 2.4 min.", "Together these used 5.7 vCPU-hours.", "These runs were for 3 cuts of its faces together."]}}